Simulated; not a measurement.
{"formula": "Pb2NbO2(SeO3)2Cl", "space_group": "P2_1", "property": "the band gap in the modified Becke–Johnson potential, a semilocal stand-in for a hybrid", "method": {"name": "the mBJ potential, starting from the crystal as relaxed in r²SCAN", "program": "VASP 6.6.1", "run_in": "mBJ", "in_general": "Tran and Blaha's potential (2009) is made for gaps. It is self-consistent on the ground state's structure and magnetic order, without spin–orbit coupling. In our tests against measured gaps, it erred by 0.2 eV without bias for 29 common s–p semiconductors, where r²SCAN was 0.55 too low. mBJ averaged 0.7 too low for wide-gap insulators, 0.4 for empty d shells and 1.3 for copper(I). Open d shells can be far off. VASP gives the potential and its levels, and our own scripts find the band edges.", "caveats": ["The authors of mBJ fitted its two parameters to the measured band gaps of 23 solids, and this crystal may have been among them."]}, "structure": {"cell": {"a": 8.656, "b": 5.429, "c": 10.803, "beta": 112.31}, "sites": [["Pb", "2a", 0.1837, 0, 0.202], ["Pb", "2a", 0.3122, 0.4523, 0.5213], ["Nb", "2a", 0.342, 0.4465, 0.9302], ["Se", "2a", 0.1142, 0.9479, 0.7932], ["Se", "2a", 0.483, 0.4443, 0.2715], ["Cl", "2a", 0.1421, 0.9306, 0.4523], ["O", "2a", 0.0918, 0.3998, 0.2654], ["O", "2a", 0.1262, 0.2184, 0.8807], ["O", "2a", 0.1759, 0.7344, 0.923], ["O", "2a", 0.3185, 0.3815, 0.1267], ["O", "2a", 0.3289, 0.505, 0.7648], ["O", "2a", 0.421, 0.6967, 0.3339], ["O", "2a", 0.4383, 0.2198, 0.3672], ["O", "2a", 0.4695, 0.1415, 0.9637]], "relaxed_in": "r²SCAN", "starting_structure": "a measured one from the Crystallography Open Database"}, "values": {"band_gap_in_mBJ_in_eV": 2.97, "excess_of_the_least_direct_gap_over_the_band_gap_in_mBJ_in_eV": 0.09}, "notes_on_the_results": {"notes": ["Band gap in mBJ, by VASP, on the structure that r²SCAN gave: 2.97 eV, indirect, from a point near k = (0, 0.39, 0.5) to Γ. The least direct gap is 3.07 eV, at the zone-boundary point k = (0, 0, 0.5). Here k is in the reciprocal axes of the conventional cell.", "The potential's strength c, which follows from the cell's mean of |∇ρ|/ρ, is 1.39. Becke and Johnson's own potential has c = 1.", "Band gap in r²SCAN itself, by our DFT code in the ground state: 2.77 eV, indirect, from a point near k = (0, 0.38, 0.5) to Γ."]}, "run_times": {"this_calculation": ["VASP, mBJ ground state and band-edge search (28 atoms, 24 k-points): 22 min on 16 vCPUs (AMD EPYC)."]}}